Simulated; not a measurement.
{"formula": "La2PdCu", "space_group": "Amm2", "property": "orbital make-up of the electronic states", "method": {"name": "r²SCAN, with Löwdin's projections of the states", "program": "our DFT code", "known_error": "In our tests on 61 crystals, our DFT code and VASP agreed within 0.05 eV on a centre and 1 point on a share nine times in ten, but another choice of orbitals often changes a share by 10 to 60% of itself, and typically moves a centre by 0.1 eV, or by 0.3 for an early metal's d and 0.7 for a metal's p."}, "notes": ["Our DFT code projects the states on free atoms' orbitals, made orthogonal by Löwdin's method, and our own script averages over energy, so counts and shares are approximate.", "A shell's centre is the mean energy of the middle 80% of its filled states, over all its element's atoms, and its marks are the means around their 10% and 90% points. Its count includes its share of the bonds, so a formally empty shell has one too.", "Energies are from the Fermi level, and states are counted down to −12 eV, or −17 for La 5d. A shell may have gaps between its marks, so its centre is a mean and needn't be a level. Weight in a distant band can pull a mark far out, and the centre too.", "Densities of states are of both spins, and are converged to about 5%, except beside narrow peaks and in dips. Those at the Fermi level are averaged over about 0.1 eV, so beside a steep edge they take in its tail.", "The rest of the states lies in shells that aren't named, such as most elements' outer s, or in no orbital, as between the atoms. Most metals' empty p shells aren't projected on, so their neighbours' counts and shares take in part of that weight.", "The d shell of La is wide enough to take in part of the neighbours' states, so its weight in the filled states and at the Fermi level can be too high.", "The f shell of La is empty in the free atom, so its count is mixed in from other states, and its weight in the filled states and at the Fermi level depends much on the projection."], "structure": {"cell": {"a": 4.638, "b": 3.982, "c": 11.05}, "sites": [["La", "2a", 0, 0, 0], ["La", "2b", 0.5, 0, 0.2704], ["Pd", "2a", 0, 0, 0.7096], ["Cu", "2b", 0.5, 0, 0.56]], "relaxed_in": "r²SCAN", "starting_structure": "a calculated one from the Open Quantum Materials Database"}, "values": {"filled_shells": {"La 5d": {"electrons_per_atom": 2.2, "centre_eV": -1.88, "lower_mark_eV": -4.0, "upper_mark_eV": -0.2}, "La 4f": {"electrons_per_atom": 0.1, "centre_eV": -1.92, "lower_mark_eV": -3.8, "upper_mark_eV": -0.1}, "Pd 4d": {"electrons_per_atom": 9.2, "centre_eV": -3.4, "lower_mark_eV": -4.0, "upper_mark_eV": -2.6}, "Cu 3d": {"electrons_per_atom": 9.7, "centre_eV": -3.18, "lower_mark_eV": -3.8, "upper_mark_eV": -2.7}}, "states_at_the_fermi_level_per_eV_per_atom": 0.98, "mean_states_per_eV_per_atom_in_ranges_from_the_fermi_level": {"−1.5 to 0 eV": 0.5, "−0.3 to 0 eV": 0.86, "0 to 0.3 eV": 0.93, "0 to 1.5 eV": 1.23}, "shares_at_the_fermi_level_percent": {"La 5d": 68, "La 4f": 6, "Pd 4d": 3, "Cu 3d": 3, "the rest": 20}, "states_at_the_fermi_level_per_eV_per_atom_of_its_element": {"La 5d": 1.34, "La 4f": 0.12, "Pd 4d": 0.13, "Cu 3d": 0.1}}, "ground_state": {"method": "r²SCAN", "program": "our DFT code", "energy_above_hull_meV_per_atom": 16, "magnetic_order": "none"}, "notes_on_the_results": {"notes": ["Within 1.5 eV of the Fermi level the density of states, per eV and atom and averaged over about 0.1 eV, is highest (1.65) at +1.15 eV. Within 1.5 eV of the Fermi level it is lowest (0.091) at −1.40 eV."]}, "run_times": {"this_property": ["Our DFT code, r²SCAN single point with density of states (4 atoms, 800 k-points, 4,536-point k-mesh for the density of states): 23 s on 16 vCPUs (AMD EPYC)."]}}